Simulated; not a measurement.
{"formula": "Ac3FeO6", "space_group": "Cmc2_1", "property": "magnetic ground state among collinear orders", "method": {"name": "r²SCAN+U (U = 2.5 eV on Fe)", "program": "dft", "known_error": "On oxides and halides with a U in our tests, it told rightly whether a magnet has a net moment or is an antiferromagnet in 158 of 184, missed measured ordered moments by 0.3 μB on average, and gave an order to 10 of 11 that really have none."}, "notes": ["The moments are spins alone, and a site's is that within a sphere whose radius is about 0.4 of its atom's shortest bond.", "A label such as O1 counts that element's sites, in the structure's order.", "The values with spin–orbit coupling rest on a further run, with no atom moved and the spins started along c. All the others leave it out.", "In our tests on oxides, the gap in r²SCAN with a U missed measured ones by 0.5 eV on average, and was about as often too wide as too narrow."], "caution": "Some of these results are doubtful; see the notes after them.", "structure": {"cell": {"a": 9.727, "b": 12.24, "c": 5.876}, "sites": [["Fe", "4a", 0, 0.1917, 0], ["Ac", "4a", 0, 0.3936, 0.4288], ["Ac", "8b", 0.1935, 0.108, 0.4624], ["O", "4a", 0, 0.0483, 0.1236], ["O", "4a", 0, 0.2135, 0.6802], ["O", "8b", 0.1489, 0.2585, 0.1594], ["O", "8b", 0.1588, 0.4898, 0.6984]], "relaxed_in": "r²SCAN+U (U = 2.5 eV on Fe)", "starting_structure": "a calculated one from the Alexandria database"}, "values": {"magnetic_order": "ferromagnetic", "kind_of_order_is_decided_in_this_method": true, "net_moment_μB_per_formula_unit": 5.0, "magnetisation_T": 0.33, "site_moments_μB": {"Fe": 3.75, "O1": 0.19, "O2": 0.15, "O3": 0.17}, "with_spin_orbit": {"sizes_of_spin_moments_μB": {"Fe": 3.75, "O": {"from": 0.0, "to": 0.19}}, "net_spin_moment_μB_per_formula_unit": 5.0}, "without_it_on_the_same_k_points": {"sizes_of_spin_moments_μB": {"Fe": 3.75, "O": {"from": 0.0, "to": 0.19}}, "net_spin_moment_μB_per_formula_unit": 5.0}, "list_of_orders": [{"order": "parallel spins", "energy_meV_per_magnetic_atom": 0}, {"order": "spins opposed in none of the Fe–Fe pairs at 5.54 Å and half at 5.86 Å", "energy_meV_per_magnetic_atom": 0.5}, {"order": "spins opposed in none of the Fe–Fe pairs at 5.54 Å and all at 5.86 Å", "energy_meV_per_magnetic_atom": 1.1}, {"order": "spins opposed in 1/4 of the Fe–Fe pairs at 5.54 Å and 3/4 at 5.86 Å", "energy_meV_per_magnetic_atom": 1.4}, {"order": "spins opposed in all of the Fe–Fe pairs at 5.54 Å and none at 5.86 Å", "energy_meV_per_magnetic_atom": 2.2}]}, "ground_state": {"method": "r²SCAN+U", "program": "dft", "energy_above_hull_meV_per_atom": 21}, "notes_on_the_results": {"notes": ["By their coarse meshes of k-points, the list's energies can be several meV off.", "This is the lowest state found from nine collinear starts. The list's distances and energies, per Fe, are from rougher runs with fewer k-points, on the structure relaxed from parallel spins. With the full k-points, and relaxed only where that promised a gain, the best other state lies 0.5 meV per Fe higher. The list leaves out further states, from +1.8 up."]}}